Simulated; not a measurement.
{"material": "GaN with Mg on 16.7% of the cation sites and Zr on 16.7% of the cation sites, as a (0001) film at +2% biaxial strain", "series": ["GaN with 8 Mg on cation sites and 8 X on cation sites, in a cell of 48 formula units, as a film at +2% strain: the element X changes", "GaN with n Mg on cation sites and n Zr on cation sites, in a cell of 48 formula units, as a film at +2% strain: the number n changes", "GaN with 8 Mg on cation sites and 8 Zr on cation sites, in a cell of 48 formula units, as a film: the strain changes", "GaN with 8 X on cation sites and 8 Zr on cation sites, in a cell of 48 formula units, as a film at +2% strain: the element X changes"], "method": "Plane-wave PAW DFT in our DFT code, with static nuclei, in a neutral periodic cell of 48 formula units, Ga32Mg8Zr8N48. Structures were searched with the learned potential PET-MAD, which also proposed the steps, and relaxed on r²SCAN+rVV10's forces at the k-point (¼, ¼, ¼). Values in r²SCAN, PBEsol and LDA are each relaxed again in that functional, on its own lattice, and HSE06's are single points on the r²SCAN+rVV10 structures. Energies, gaps and charges are taken on four k-points that include Γ, after a search for lower electronic states, which also tries spin in the main method, and in the others if the gap is narrow. A gap is between the last filled and the first empty level there, a defect's included. The smooth cutoff is centred at 570 eV, or 510 eV in HSE06. The film is a bulk cell with no surfaces, whose plane is held at this strain from the same composition's stress-free wurtzite phase (positive is tensile). Its height is free. The cations are in one fixed quasi-random arrangement. Coordinations are Hoppe's effective ones, with their weighted bond lengths. The dopants' and vacancies' sites aren't searched again in the reversed state, so it can differ in energy. Uniform reversal is a climbing elastic band on which the columns of atoms along c are held in step. The atoms are otherwise free. A barrier is its top over the starting state. That top wasn't tested for a second unstable direction, so a lower way may lie beside it. The polarisation is half the charge that a reversal moves along c, by Berry phases. Those phases, and the images' and the reversed state's energies, are at (¼, ¼, ¼). The steepest slope is the field along c at which the band's own path would run downhill throughout. Nothing is relaxed in a field, so it only estimates the intrinsic coercive field. Real films switch by nuclei and moving walls, at lower fields. The free path holds no atoms, and its barrier depends on the cell's size. It was searched with PET-MAD, on which its way between the saddles rests. The other methods have only the saddle that is highest in the main one.", "known_errors": ["The checks against measurements give mean differences, for r²SCAN+rVV10 unless another method is named. Our marks were set beforehand. A value's is in brackets, and changes between compositions or stresses have to be within 50% of their size, with 80% going the right way.", "The polarisation, against the remanent one of AlScN, AlBN, AlYN, AlGdN, GaScN and ZnMgO films: 7% off on 15 values (mark 10%); the changes are 37% off; 6 of 6 go the right way. This met our marks.", "The steepest slope of a uniform reversal's energy against its polarisation, in stress-free cells, against alloy films' coercive fields: 4.0 times as large on 9 values (mark 50%). This missed our marks. In clamped AlScN it's 6 times. Films switch by nuclei and moving walls.", "That slope's relative changes, against those of coercive fields: the changes are 39% off; 12 of 14 go the right way. This met our marks.", "Barriers have no measured values. Other dopants weren't checked, nor the effects of vacancies.", "VASP's r²SCAN+rVV10 differs by 1% on 6 barriers (of 228 meV per formula unit on average).", "In undoped crystals, on 24 barriers (of 409 meV per formula unit on average), the differences from the RPA are 3% for r²SCAN+rVV10, 4% for r²SCAN, 8% for PBEsol, 4% for LDA and 2% for HSE06.", "The free path is searched twice, the second time harder, and the lower sound one is kept. ", "Our DFT code warns that the Berry phases' mesh is coarse, but 2×2×4 k-points changed 7 polarisations by 0.2% at most.", "Another quasi-random arrangement of the dopants changed 12 uniform barriers by 4% on average, and 19 meV per formula unit at most."], "starting_state": {"r²SCAN+rVV10": {"a_A": 3.352, "c_A": 5.11, "c_over_a": 1.524, "mean_u": 0.393, "least_and_most_buckling_of_a_column_A": [0.37, 0.64], "volume_per_cation_site_A3": 24.87, "by_element": {"Ga": {"coordination": 3.9, "bond_A": 1.972, "bader_charge_e": 1.64}, "Mg": {"coordination": 4.0, "bond_A": 2.087, "bader_charge_e": 1.7}, "Zr": {"coordination": 4.0, "bond_A": 2.08, "bader_charge_e": 2.31}, "N": {"coordination": 3.9, "bond_A": 2.005, "bader_charge_e": -1.76}}, "mean_stress_in_the_plane_GPa": 5.8}, "gap_eV": {"r²SCAN+rVV10": 2.02, "HSE06": 2.8}}, "uniform_reversal": {"by the layered hexagonal structure": {"motion": "Each buckled layer flattens, and buckles the other way.", "barrier_meV_per_formula_unit": {"r²SCAN+rVV10": 239.9, "r²SCAN": 246.2, "PBEsol": 223.2, "LDA": 229.7, "HSE06": 246.5}, "polarisation_uC_per_cm2": {"r²SCAN+rVV10": 108.5, "r²SCAN": 108.9, "PBEsol": 108.5, "LDA": 109.6}, "steepest_slope_as_a_field_there_and_back_MV_per_cm": {"r²SCAN+rVV10": [20.8, 20.7], "r²SCAN": [21.0, 21.0], "PBEsol": [19.3, 19.3], "LDA": [20.3, 20.3]}, "reversed_state's_energy_meV_per_formula_unit": {"r²SCAN+rVV10": -0.7, "r²SCAN": -0.5, "PBEsol": -0.8, "LDA": -1.3}, "r²SCAN+rVV10": {"anions'_mean_travel_against_the_cations_A": 1.094, "effective_charge_of_an_anion_over_that_travel_e": -3.08, "images": {"charge_switched_uC_per_cm2": [0.0, 7.4, 18.9, 36.4, 58.5, 83.1, 108.5, 133.0, 157.9, 180.5, 198.1, 209.7, 217.0], "energy_meV_per_formula_unit": [0.0, 10.2, 41.4, 95.2, 163.2, 219.0, 240.0, 220.6, 165.2, 96.1, 41.7, 9.8, -0.7], "largest_force_left_eV_per_A": 0.04}}, "top": {"r²SCAN+rVV10": {"a_A": 3.352, "c_A": 4.748, "c_over_a": 1.416, "mean_u": 0.5005, "least_and_most_buckling_of_a_column_A": [-0.02, 0.01], "volume_per_cation_site_A3": 23.11, "by_element": {"Ga": {"coordination": 3.4, "bond_A": 1.919, "bader_charge_e": 1.68}, "Mg": {"coordination": 3.9, "bond_A": 2.053, "bader_charge_e": 1.7}, "Zr": {"coordination": 4.2, "bond_A": 2.075, "bader_charge_e": 2.31}, "N": {"coordination": 3.5, "bond_A": 1.962, "bader_charge_e": -1.79}}, "mean_stress_in_the_plane_GPa": -8.9}, "gap_eV": {"r²SCAN+rVV10": 1.65, "HSE06": 2.38}}}}, "lowest_free_path_found": {"search": "PET-MAD relaxed 10 paths, towards 1 reversed state. The one that was kept, by its r²SCAN+rVV10 top, began as the route by the layered hexagonal structure, taken by single columns. It has 16 high summits in PET-MAD, of which r²SCAN+rVV10 refined 1.", "barrier_meV_per_formula_unit": {"r²SCAN+rVV10": 77.6, "r²SCAN": 74.8, "PBEsol": 72.4, "LDA": 76.0, "HSE06": 73.4}, "r²SCAN+rVV10": {"barrier_eV_per_cell": 3.72, "barrier_over_the_lowest_uniform_one": 0.32, "columns_at_the_top": {"under a fifth of the way": 9, "on their way": 1, "over four fifths of the way": 14}}, "top": {"r²SCAN+rVV10": {"a_A": 3.352, "c_A": 5.135, "c_over_a": 1.532, "mean_u": 0.5222, "least_and_most_buckling_of_a_column_A": [-0.65, 0.6], "volume_per_cation_site_A3": 24.99, "by_element": {"Ga": {"coordination": 3.9, "bond_A": 1.962, "bader_charge_e": 1.64}, "Mg": {"coordination": 3.9, "bond_A": 2.081, "bader_charge_e": 1.7}, "Zr": {"coordination": 4.0, "bond_A": 2.081, "bader_charge_e": 2.31}, "N": {"coordination": 3.8, "bond_A": 1.997, "bader_charge_e": -1.76}}, "mean_stress_in_the_plane_GPa": 3.9}, "gap_eV": {"r²SCAN+rVV10": 1.96, "HSE06": 2.72}}}, "changes": {"from": "GaN with Mg on 16.7% of the cation sites and Zr on 16.7% of the cation sites, as a (0001) film at 0% biaxial strain", "the barrier to uniform reversal by the layered hexagonal structure, in meV per formula unit": {"r²SCAN+rVV10": -94.2, "r²SCAN": -89.4, "PBEsol": -91.1, "LDA": -96.4, "HSE06": -90.5, "methods_agree_on_the_sign": "yes"}, "the barrier on the lowest free path found, in meV per formula unit": {"r²SCAN+rVV10": -12.8, "r²SCAN": -11.2, "PBEsol": -12.9, "LDA": -14.5, "HSE06": -10.4, "methods_agree_on_the_sign": "yes"}, "the polarisation that reverses by the layered hexagonal structure, in μC/cm²": {"r²SCAN+rVV10": -10.3, "r²SCAN": -9.8, "PBEsol": -10.3, "LDA": -11.0, "methods_agree_on_the_sign": "yes"}}, "r²SCAN+rVV10_structure_at_the_top_by_the_layered_hexagonal_structure": {"cell_A": [[10.057, 0.0, 0.0], [0.0, 11.613, 0.0], [0.0, 0.0, 9.496]], "fractional_positions": {"Ga": "0.9982 0.0132 0.9719; 0.1678 0.2473 0.9780; 0.0019 0.1622 0.2291; 0.9893 0.0027 0.4735; 0.1627 0.2469 0.4688; 0.0000 0.1701 0.7175; 0.1613 0.4123 0.7180; 0.9969 0.6742 0.2195; 0.1666 0.9288 0.2241; 0.9929 0.4992 0.4693; 0.9938 0.6670 0.7240; 0.1653 0.9295 0.7210; 0.3320 0.1638 0.2367; 0.4982 0.4040 0.2293; 0.5055 0.2431 0.4899; 0.3359 0.4982 0.9635; 0.5062 0.7478 0.9494; 0.4989 0.9236 0.2107; 0.5114 0.7564 0.4972; 0.5014 0.9195 0.7342; 0.8325 0.2444 0.9655; 0.6646 0.1576 0.2212; 0.6689 0.9937 0.4731; 0.8289 0.2424 0.4825; 0.6693 0.1593 0.7276; 0.8346 0.4131 0.7192; 0.6625 0.5005 0.9522; 0.8354 0.9230 0.1974; 0.6694 0.5009 0.4969; 0.8282 0.7568 0.4812; 0.6771 0.6700 0.7288; 0.8356 0.9224 0.7473", "Mg": "0.1670 0.4109 0.2271; 0.3345 0.0014 0.9659; 0.3398 0.0025 0.4792; 0.3288 0.1655 0.7095; 0.5037 0.4148 0.7209; 0.3380 0.6669 0.7231; 0.6658 0.9950 0.9731; 0.8305 0.7570 0.9631", "Zr": "0.0008 0.4965 0.9742; 0.1656 0.7615 0.9604; 0.1602 0.7576 0.4827; 0.4992 0.2482 0.9588; 0.3401 0.6665 0.2192; 0.3345 0.4920 0.4845; 0.8262 0.4074 0.2313; 0.6705 0.6681 0.2185", "N": "0.9990 0.0009 0.2252; 0.1639 0.2406 0.2297; 0.9951 0.1667 0.4754; 0.1506 0.4150 0.4667; 0.9987 0.0058 0.7208; 0.1570 0.2541 0.7177; 0.9997 0.1760 0.9717; 0.1774 0.4137 0.9784; 0.9952 0.5098 0.2122; 0.1614 0.7575 0.2216; 0.9865 0.6619 0.4741; 0.1552 0.9257 0.4708; 0.9967 0.5003 0.7316; 0.1590 0.7550 0.7207; 0.9985 0.6687 0.9699; 0.1558 0.9289 0.9745; 0.3339 0.0001 0.2264; 0.5013 0.2436 0.2199; 0.3347 0.1789 0.4710; 0.5143 0.4092 0.4819; 0.3340 0.9922 0.7190; 0.5101 0.2431 0.7315; 0.3256 0.1698 0.9763; 0.4993 0.4254 0.9675; 0.3425 0.4933 0.2363; 0.5044 0.7607 0.2247; 0.3434 0.6725 0.4663; 0.5091 0.9130 0.4737; 0.3230 0.4960 0.7089; 0.5134 0.7489 0.7232; 0.3405 0.6623 0.9798; 0.4976 0.9048 0.9714; 0.6674 0.9961 0.2231; 0.8324 0.2353 0.2285; 0.6671 0.1606 0.4704; 0.8315 0.4133 0.4693; 0.6698 0.9978 0.7232; 0.8313 0.2504 0.7199; 0.6757 0.1649 0.9786; 0.8211 0.4101 0.9820; 0.6538 0.4915 0.2270; 0.8413 0.7596 0.2223; 0.6696 0.6641 0.4664; 0.8335 0.9162 0.4738; 0.6795 0.5059 0.7225; 0.8362 0.7546 0.7229; 0.6649 0.6607 0.9816; 0.8448 0.9246 0.9709"}}, "run_times": ["one route's r²SCAN+rVV10 relaxations and elastic bands in our DFT code, with starts and steps from PET-MAD (96 atoms): 834 s on 8 vCPUs (AMD EPYC 9755).", "a search for paths with PET-MAD, and its r²SCAN+rVV10 saddles in our DFT code, 2 runs (96 atoms): 2,954 to 4,673 s each on 16 vCPUs (AMD EPYC 9755, Intel Xeon 6975P-C).", "r²SCAN+rVV10 single points in our DFT code, with a search for lower electronic states and Bader charges (96 atoms): 736 s on 8 vCPUs (AMD EPYC 9755).", "the phases, bands and saddle relaxed again in r²SCAN, in our DFT code, with steps from PET-MAD (96 atoms): 664 s on 8 vCPUs (AMD EPYC 9755).", "r²SCAN single points in our DFT code, with a search for lower electronic states (96 atoms): 350 s on 8 vCPUs (AMD EPYC 9755).", "the phases, bands and saddle relaxed again in PBEsol, in our DFT code, with steps from PET-MAD (96 atoms): 440 s on 8 vCPUs (AMD EPYC 9755).", "PBEsol single points in our DFT code, with a search for lower electronic states (96 atoms): 82 s on 8 vCPUs (AMD EPYC 9755).", "the phases, bands and saddle relaxed again in LDA, in our DFT code, with steps from PET-MAD (96 atoms): 439 s on 8 vCPUs (AMD EPYC 9755).", "LDA single points in our DFT code, with a search for lower electronic states (96 atoms): 92 s on 8 vCPUs (AMD EPYC 9755).", "HSE06 single points in our DFT code, with a search for lower electronic states (96 atoms): 33 s on one H100.", "r²SCAN+rVV10 single points in our DFT code, with a search for lower electronic states and Berry phases (96 atoms): 619 s on 8 vCPUs (AMD EPYC 9755).", "r²SCAN single points in our DFT code, with a search for lower electronic states and Berry phases (96 atoms): 687 s on 8 vCPUs (AMD EPYC 9755).", "PBEsol single points in our DFT code, with a search for lower electronic states and Berry phases (96 atoms): 201 s on 8 vCPUs (AMD EPYC 9755).", "LDA single points in our DFT code, with a search for lower electronic states and Berry phases (96 atoms): 192 s on 8 vCPUs (AMD EPYC 9755)."]}